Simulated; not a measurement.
{"formula": "NbVPd4", "space_group": "Pmmm", "property": "plasma frequency and Fermi velocity", "method": {"name": "r²SCAN", "program": "The DFT code and BoltzTraP2 26.3.1", "known_error": "In our tests on 28 metals, its plasma frequencies missed the measured ones by 13% in the median and were mostly too high, most of all in the magnets Fe and FeSn, at 1.7 and 2.6 times the measured."}, "notes": ["BoltzTraP2 interpolated the bands from 9792 irreducible k-points. The sums over the Fermi surface are at 300 K, without spin–orbit coupling. The plasma frequency is Drude's, unscreened. All electrons are taken to have one mean free path λ, which isn't calculated. Correlations that make electrons heavier are left out.", "These are the figures of the magnetic order that is given, and can change much with that order.", "The remaining notes are on the crystal's structure and ground state.", "r²SCAN can give a metal moments that are too large, or that the real one lacks, and can choose the wrong order."], "values": {"plasma_frequency_eV": 3.46, "rms_fermi_velocity_1e5_m_per_s": 3.29, "resistivity_times_mean_free_path_1e-16_ohm_m2": 15.4, "lowest_plasma_frequency_eV": 2.81, "highest_plasma_frequency_eV": 3.96, "resistivity_times_mean_free_path_along_best_axis_1e-16_ohm_m2": 12.6, "resistivity_times_mean_free_path_along_worst_axis_1e-16_ohm_m2": 22.8}, "structure": {"cell": {"a": 2.792, "b": 3.881, "c": 8.33}, "sites": [["Nb", "1a", 0, 0, 0], ["V", "1h", 0.5, 0.5, 0.5], ["Pd", "2q", 0, 0, 0.3382], ["Pd", "2t", 0.5, 0.5, 0.1695]], "relaxed_in": "r²SCAN", "starting_structure": "a calculated one from the Open Quantum Materials Database"}, "ground_state": {"method": "r²SCAN", "program": "dft", "energy_above_hull_meV_per_atom": 14, "magnetic_order": "antiferromagnetic"}, "notes_on_the_results": {"notes": ["The plasma frequency is 3.96 eV along a, 3.50 along b and 2.81 along c, with a root mean square of 3.46. On their own k-mesh, these sums have 0.63 states per eV and atom at the Fermi level.", "The resistivity times λ is 12.6 × 10⁻¹⁶ Ω m² along a, 13.9 along b and 22.8 along c, with a harmonic mean of 15.4."]}, "run_times": {"this_property": ["r²SCAN single point with band energies, 42 runs (12 atoms, 486 k-points, spin-polarised): from 32 s (bands at 445 k-points) to 2.0 min (bands at 320 k-points) on 16 vCPUs, summing to 54 min.", "BoltzTraP2, band interpolation and Boltzmann transport, 4 runs (12 atoms, 14 bands): from 5 s (78 irreducible k-points) to 13 s (1,296 irreducible k-points) on 4 vCPUs (AMD EPYC), summing to 34 s.", "BoltzTraP2, band interpolation and Boltzmann transport, 2 runs (12 atoms, 14 bands): 41 s (3,468 irreducible k-points) and 5.1 min (9,792 irreducible k-points) on 32 vCPUs (Intel Xeon).", "Together these used 17 vCPU-hours."]}}